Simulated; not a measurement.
{"formula": "In3Sn4", "space_group": "I4/mmm", "property": "relaxed structure and formation energy", "method": {"name": "r²SCAN", "program": "dft", "known_error": "On alloys and other crystals with few anions or none in our tests, it missed measured formation enthalpies by 0.05 eV per atom and volumes by 1.5% on average. Its competing phases and elements may have used any of our builds. Put on one zero, their energies agreed within 0.13 meV per atom in nine of ten, but about one magnetic run in fifty ended in another state."}, "notes": ["The values with spin–orbit coupling rest on a further run, with no atom moved. All the others leave it out.", "The hull is built from a list of measured and predicted phases of these elements, in the same method. Most of those were relaxed by a learned potential and then loosely by DFT, which in a few left the potential's cell as it was.", "The states at the Fermi level are averaged over about 0.1 eV.", "A label such as In1 counts that element's sites, in the structure's order.", "The formation energy is relative to tetragonal In and grey Sn.", "r²SCAN puts grey tin, the reference for Sn, about 0.1 eV per atom too far below white tin, the metal (against the real difference in Mehl et al., arXiv:2010.07168). So a metal's formation energy can be about 0.1 eV too high for each Sn atom, as our fit to measured intermetallics also finds, with a wide scatter. That changes its energy above the hull only where elemental Sn is a competing phase."], "caution": "Some of these results are doubtful; see the notes after them.", "structure": {"cell": {"a": 3.236, "c": 36.162}, "sites": [["In", "2a", 0, 0, 0], ["In", "4e", 0, 0, 0.2855], ["Sn", "4e", 0, 0, 0.1433], ["Sn", "4e", 0, 0, 0.4279]], "relaxed_in": "r²SCAN", "before_relaxation": {"source": "a calculated one from the Alexandria database", "space_group": "I4/mmm", "cell": {"a": 3.603, "c": 29.619}, "sites": [["In", "2a", 0, 0, 0], ["In", "4e", 0, 0, 0.2865], ["Sn", "4e", 0, 0, 0.1419], ["Sn", "4e", 0, 0, 0.4281]]}}, "values": {"formation_energy_eV_per_atom": 0.135, "energy_above_hull_meV_per_atom": 135, "cohesive_energy_eV_per_atom": 2.76, "band_gap_eV": 0.0, "states_at_fermi_level_per_eV_per_atom": 0.48, "unenhanced_sommerfeld_coefficient_mJ_per_K2_per_mol_of_atoms": 1.12, "density_g_per_cm3": 7.19, "volume_Å3_per_atom": 27.05, "magnetic_order": "none", "formation_energy_with_spin_orbit_eV_per_atom": 0.139, "band_gap_with_spin_orbit_eV": 0.0, "states_at_fermi_level_with_spin_orbit_per_eV_per_atom": 0.48, "dimensions_of_bonding": 3, "is_polar": false, "nearest_neighbours_Å": {"In–In": 3.24, "Sn–Sn": 3.24}, "neighbours": {"In1": "4 In at 3.24 Å and 8 Sn at 3.47 Å [cuboctahedron]", "In2": "8 In (4 at 3.24 and 4 at 3.44 Å) and 4 Sn at 3.44 Å [cuboctahedron]", "Sn1": "8 Sn (4 at 3.24 and 4 at 3.44 Å) and 4 In at 3.44 Å [cuboctahedron]", "Sn2": "8 Sn (4 at 3.24 and 4 at 3.44 Å) and 4 In at 3.47 Å [cuboctahedron]"}, "lowest_mixture_of_other_formulas": [{"formula": "Sn", "share_of_atoms": 0.571}, {"formula": "In", "share_of_atoms": 0.429}], "energy_above_that_mixture_meV_per_atom": 135}, "notes_on_the_results": {"notes": ["DFT reaches this structure both by itself and after a learned potential has taken the relaxation's first steps. No distortion of lower symmetry was looked for, except any that an order of spins or orbitals brings, so the crystal may be unstable against one.", "The crystal's relaxation moved far from the starting structure.", "Another structure of this formula, one from Alexandria in space group I4/mmm too, with much the same sites, lies 9 meV per atom above the crystal.", "No moments survive from a start with parallel spins."]}, "run_times": {"relaxation_and_ground_state": ["The learned potential PET-MAD, first guess at the structure, which DFT may not use (7 atoms): 11 s on 4 vCPUs (AMD EPYC).", "r²SCAN single point, 4 runs (7 atoms): from 7 s (49 k-points, spin-polarised) to 9 s (256 k-points, spin-polarised, light settings) on 4 vCPUs (Intel Xeon), summing to 32 s.", "r²SCAN relaxation, 6 runs (7 atoms): from 8 s (81 k-points, 4 steps) to 61 s (200 k-points, 10 steps) on 4 vCPUs (Intel Xeon), summing to 2.4 min.", "r²SCAN relaxation (7 atoms, 484 k-points, 13 steps): 47 s on 16 vCPUs (Intel Xeon).", "r²SCAN single point with band energies (7 atoms, 288 k-points, bands at 151 k-points): 18 s on 16 vCPUs (Intel Xeon).", "r²SCAN single point with density of states (7 atoms, 121 k-points, 968-point k-mesh for the density of states): 16 s on 4 vCPUs (Intel Xeon).", "r²SCAN+SOC single point with density of states (7 atoms, 121 k-points, 968-point k-mesh for the density of states): 14 s on 16 vCPUs (Intel Xeon).", "Together these used 35 vCPU-minutes."]}}